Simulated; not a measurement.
{"formula": "SrCu4Al4", "space_group": "I4/m", "property": "optical response and colour of a metal", "method": {"name": "r²SCAN", "program": "dft", "known_error": "In our tests on 21 metals, its reflectance near 633 nm missed the measured one by 4 percentage points in the median, but by 19 to 28 in copper, TiN and AuAl₂, and in an earlier test by 38 in VN."}, "notes": ["The spectrum is that of independent particles, without local fields or spin–orbit coupling. The free electrons' damping isn't calculated, but taken as 0.1 eV. The transitions between bands are smeared by 0.1 eV, and their lifetimes, which would smooth peaks and dips, are left out.", "A reflectance is a flat surface's at normal incidence, and the colour is that of its mirror reflection in daylight. They and ε are means over polarisations. The film is free-standing and has that mean ε, and the sunlight is AM1.5G. The sphere is far smaller than the wavelength, and a value for a range is a mean over photon energy.", "r²SCAN puts the filled d bands of Cu too high, so any transitions from them begin too low, in a true metal by some tenths of an eV.", "The lowest plasmon is taken as the first energy at which ε₁ rises through zero with an ε₂ under 2, or under 5 if that zero is sharp. The strongest peak of energy loss can lie far higher. Over 8 eV ε₁ often grazes zero, so the plasmon can be many eV wide, and another zero could have counted. Its energy hasn't been tested against measurement."], "structure": {"cell": {"a": 8.468, "c": 4.442}, "sites": [["Sr", "2a", 0, 0, 0], ["Cu", "8h", 0.1995, 0.3196, 0], ["Al", "8h", 0.1142, 0.6044, 0]], "relaxed_in": "r²SCAN", "starting_structure": "a calculated one from the Alexandria database"}, "values": {"unscreened_plasma_energy_of_free_electrons_eV": 3.08, "least_unscreened_plasma_energy_over_polarisations_eV": 2.64, "polarisation_of_plasmon_and_onset": "along c", "lowest_plasmon_eV": 12.5, "interband_onset_eV": null, "reflectance_percent": {"450 nm": 61, "550 nm": 64, "633 nm": 62, "650 nm": 61}, "permittivity_at_633_nm": {"ε1": -2.7, "ε2": 29}, "interband_ε2": {"0.5 eV": 28, "0.75 eV": 26, "1 eV": 44, "1.25 eV": 45, "1.5 eV": 36, "2 eV": 29, "3 eV": 14, "5 eV": 5.3}, "plasmonic_quality_−ε1/ε2_at_633_nm": 0.09, "colour_CIELAB": {"L*": 84, "a*": -1, "b*": 2, "C*": 2}, "sunlight_absorbed_by_an_opaque_piece_percent": 39, "daylight_through_a_10_nm_film_percent": 17, "width_of_hyperbolic_range_eV": 0.0, "absorption_of_a_small_sphere_in_water_um2_per_um3": {"400 to 700 nm": 13, "700 to 1350 nm": 3.3}, "mean_interband_ε2_from_800_to_2500_nm": 36}, "ground_state": {"method": "r²SCAN", "program": "dft", "energy_above_hull_meV_per_atom": 100, "magnetic_order": "none"}, "notes_on_the_results": {"notes": ["The free electrons' plasma energy is 3.08 eV (2.6 across c and 3.8 along c). The plasmon is given for light polarised along c, where the crystal conducts best. That polarisation's ε₁ first rises through zero at 0.59 eV, but with an ε₂ of 39 that is too damped to count as a plasmon. The lowest zero that is sharp, or has little loss, is the plasmon at 12.50 eV.", "Up to 8 eV, the mean ε₂ of the transitions between bands has a local peak of 47 at 1.2 eV. For light polarised along c, the ε₂ of the transitions between bands is already over 1 at 0.3 eV, the lowest energy that is looked at, so no onset is given. A clear window, in which it stays under 1 just above the plasmon, is looked for only where the plasmon lies under 5 eV.", "At 633 nm, by axis, ε is 3.2 + 29i across c and −15 + 30i along c. Depending on the polarisation, it reflects 58% across c and 70% along c, a contrast of 12 points.", "The absorption of a small sphere of it in water has no strong, clear peak between 0.5 and 5 eV, but rises to 101 μm² per μm³ by 5 eV. The sphere's plasmon needs ε₁ near −3.5 and a small ε₂.", "From 1.09 eV to 2.08 eV, ε₁ is negative for one polarisation and positive for another, and that is the widest of several such stretches. But to count as hyperbolic it has to be larger in size than ε₂ in both, and no such range is 0.05 eV wide. Within that stretch it comes nearest at 1.60 eV, where ε is 7.4 + 28i across c and −18 + 41i along c."]}, "run_times": {"this_property": ["r²SCAN single point with independent-particle optics (9 atoms, 375 k-points, 103 bands, k·p interpolation between the k-points): 42 s on 4 vCPUs (AMD EPYC)."]}}